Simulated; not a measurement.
{"material": "amorphous Y₅₆Zr₄₄ oxide", "family": "amorphous high-κ oxides", "design": {"base": "Zr", "second": "Y", "second_percent": 56, "third": null, "third_percent": 0, "fourth": null, "fourth_percent": 0, "nitrogen": 0}, "nominal_atomic_percent": {"O": 63.24, "Y": 20.59, "Zr": 16.18}, "method": "One cell of this glass, which learned potentials quenched from the melt and DFT then relaxed. One cell's values scatter about the glass's. Springs kept the hot anions from pairing. So fast a quench leaves more disorder than a real glass has, and the composition may really crystallise or unmix. VASP then calculated the cells in r²SCAN+rVV10 at one k-point, without spin. A cell counts as relaxed if no force is over 0.15 eV/Å. A learned potential proposes how the ions follow a strain or a field, and directions in which it slides are pinned. That can leave one cell's modulus a fifth too high. The moduli are Voigt's averages, an upper bound. Neighbours are counted within 1.32 times the cation's usual distance to its three nearest anions, and their means are over the cations. The mean bond length averages each kind of bond's median. The formation energy is from the elements' crystals and molecules, whose runs had their own cutoff and k-meshes, with no correction. The electrons' responses are plain r²SCAN's. The spectrum is of independent electrons on a finer mesh, with the empty bands raised by HSE06's shift. Tauc's line is fitted where α is 30,000 to 200,000 per cm, and no gap is given where it ends well below the cells' lowest transitions. The index is at 633 nm, from ε∞ in a finite field, with that spectrum's dispersion.", "check_against_measurements": {"summary": "Against measurements on dense films and bulk glasses of oxides and oxynitrides, this method's mean error, and its root-mean-square error in a change, were: density 1% low and 5% (45 cases); Young's modulus 18% low and 21% (29 cases); index 1% high and 3% (34 cases); dielectric constant κ 3% low and 37% (76 cases); Tauc gap 13% low and 23% (31 cases, and 1 with no value). Over amorphous materials of all sorts, they were 1% high and 2% for 50 bond lengths, and 1% high and 13% for 53 coordination numbers. No formation energy or thermal conductivity was compared.", "properties": {"density": {"bar": "met", "least_change_taken_as_resolved": "12%"}, "Young's modulus": {"bar": "missed, with an error in a change of 21% (23% among films), against a bar of 11% and 64% for predicting no change", "least_change_taken_as_resolved": "26%"}, "refractive index": {"bar": "missed, with an error in a change of 4.1% among films, against a bar of 3.5% and 19% for predicting no change", "least_change_taken_as_resolved": "7%"}, "dielectric constant κ": {"bar": "missed, with an error in a change of 37% (45% among films), against a bar of 15% and 90% for predicting no change", "least_change_taken_as_resolved": "57%"}, "Tauc gap": {"bar": "missed, with an error in a change of 23%, against a bar of 9% and 39% for predicting no change", "least_change_taken_as_resolved": "26%"}, "mean bond length": {"bar": "missed, with an error in a change of 2.7% among films, against a bar of 2% and 22% for predicting no change", "least_change_taken_as_resolved": "4%"}, "mean coordination number": {"bar": "missed, with an error in a change of 13% (15% among films), against a bar of 10% and 69% for predicting no change", "least_change_taken_as_resolved": "17%"}}}, "known_limit": "In the comparison with measurements, five of nine films with much La or Zr had a calculated κ of 1.6 to 1.8 times the measured one, though two of LaLuO₃ had a third too little. So a rise in κ that comes from adding either may not be real.", "atoms_in_the_cell": {"O": 62, "Y": 20, "Zr": 16}, "density_g_per_cm3": 5.306, "youngs_modulus_gpa": 137.361, "mean_coordination": 6.361, "mean_bond_length_angstrom": 2.221, "formation_energy_ev_per_atom": -3.764, "static_dielectric_constant": 21.907, "refractive_index": 2.079, "tauc_gap_ev": 5.252, "bulk_modulus_gpa": 114.663, "shear_modulus_gpa": 52.817, "electronic_dielectric_constant": 4.185, "hse06_gap_between_levels_at_gamma_ev": 5.143, "failures": [], "structure_from_the_learned_potential": {"cubic_cell_side_angstrom": 10.988, "positions_angstrom": {"O": [[9.4, 7.819, 6.855], [9.096, 5.009, 7.4], [0.127, 5.148, 4.785], [10.921, 7.501, 1.029], [7.079, 3.004, 6.237], [7.41, 9.657, 9.764], [3.267, 5.56, 0.582], [10.316, 2.665, 5.851], [0.569, 2.356, 0.754], [0.293, 1.999, 8.638], [0.408, 5.002, 1.222], [8.062, 7.178, 9.143], [5.214, 9.175, 0.432], [8.588, 0.409, 4.941], [5.36, 5.62, 3.42], [8.138, 7.772, 0.837], [10.712, 7.828, 9.343], [2.944, 0.273, 9.864], [2.76, 10.897, 4.518], [2.179, 1.861, 6.538], [4.395, 6.899, 6.083], [4.707, 3.146, 8.174], [3.147, 5.783, 8.738], [0.238, 5.36, 9.483], [4.235, 2.612, 1.711], [2.123, 2.651, 3.517], [6.107, 0.845, 0.521], [8.591, 1.975, 1.182], [2.734, 8.045, 1.368], [7.443, 5.722, 5.167], [5.386, 7.976, 8.822], [0.732, 4.334, 7.242], [8.085, 10.544, 1.935], [8.909, 5.12, 2.443], [3.848, 9.557, 6.958], [8.617, 2.26, 8.574], [4.849, 2.533, 4.749], [10.595, 10.488, 3.151], [6.24, 3.376, 10.428], [3.774, 10.713, 2.037], [3.568, 8.069, 3.861], [1.774, 7.551, 6.908], [2.432, 5.629, 3.02], [8.485, 10.35, 7.48], [2.67, 8.408, 9.642], [9.176, 7.856, 3.447], [3.037, 3.297, 10.246], [9.881, 10.519, 10.181], [9.192, 4.142, 10.481], [1.262, 10.152, 0.874], [5.86, 0.88, 3.158], [6.219, 1.061, 8.697], [10.271, 2.741, 3.234], [6.288, 5.211, 7.909], [7.659, 2.602, 3.652], [6.126, 8.663, 3.318], [6.679, 8.249, 6.349], [0.767, 8.058, 4.219], [2.917, 4.488, 5.784], [5.762, 10.678, 5.661], [0.383, 10.415, 6.461], [5.741, 6.378, 0.671]], "Y": [[1.91, 9.5, 2.988], [2.36, 6.59, 5.038], [0.048, 6.461, 7.514], [5.174, 4.659, 5.464], [9.848, 9.322, 1.32], [2.554, 3.592, 8.077], [9.508, 6.302, 10.718], [1.609, 6.767, 10.689], [0.815, 0.77, 10.382], [8.945, 4.05, 4.832], [7.952, 0.806, 10.274], [7.384, 6.739, 2.893], [9.903, 9.148, 5.008], [6.194, 10.014, 7.802], [4.734, 5.003, 10.046], [6.467, 2.715, 1.712], [2.264, 3.739, 1.41], [10.876, 6.385, 2.936], [9.862, 0.985, 7.026], [4.567, 1.735, 10.137]], "Zr": [[9.994, 3.529, 1.318], [3.536, 7.606, 7.937], [6.528, 7.89, 10.504], [3.99, 6.595, 2.209], [6.734, 3.179, 8.253], [3.172, 9.67, 0.158], [9.184, 8.98, 8.778], [10.195, 3.734, 8.652], [9.211, 1.033, 3.107], [2.307, 10.898, 6.41], [5.116, 8.703, 5.129], [3.755, 1.483, 3.359], [6.602, 1.412, 5.038], [6.05, 10.277, 1.955], [1.171, 3.421, 5.223], [7.614, 6.52, 7.04]]}}, "structure_relaxed_by_dft": {"cubic_cell_side_angstrom": 10.98, "positions_angstrom": {"O": [[9.381, 7.829, 6.852], [9.083, 5.024, 7.377], [0.127, 5.161, 4.79], [10.91, 7.49, 1.019], [7.073, 3.021, 6.23], [7.401, 9.645, 9.759], [3.279, 5.563, 0.579], [10.28, 2.706, 5.907], [0.585, 2.345, 0.79], [0.3, 2.002, 8.642], [0.417, 5.0, 1.202], [8.06, 7.162, 9.136], [5.205, 9.179, 0.409], [8.605, 0.423, 4.953], [5.341, 5.593, 3.415], [8.138, 7.761, 0.827], [10.713, 7.819, 9.328], [2.943, 0.265, 9.851], [2.764, 10.888, 4.524], [2.15, 1.852, 6.531], [4.393, 6.889, 6.067], [4.693, 3.124, 8.179], [3.146, 5.767, 8.725], [0.234, 5.35, 9.463], [4.244, 2.603, 1.705], [2.129, 2.655, 3.518], [6.118, 0.848, 0.522], [8.606, 1.964, 1.183], [2.714, 8.039, 1.367], [7.433, 5.737, 5.158], [5.4, 7.931, 8.798], [0.738, 4.342, 7.228], [8.074, 10.533, 1.962], [8.908, 5.103, 2.426], [3.873, 9.545, 6.957], [8.61, 2.253, 8.562], [4.843, 2.529, 4.76], [10.596, 10.475, 3.152], [6.242, 3.382, 10.429], [3.774, 10.705, 2.031], [3.554, 8.069, 3.858], [1.777, 7.557, 6.897], [2.419, 5.64, 3.005], [8.464, 10.361, 7.491], [2.686, 8.385, 9.636], [9.167, 7.852, 3.421], [3.033, 3.299, 10.249], [9.875, 10.51, 10.173], [9.198, 4.122, 10.47], [1.25, 10.145, 0.875], [5.85, 0.88, 3.163], [6.217, 1.065, 8.69], [10.279, 2.751, 3.271], [6.267, 5.198, 7.894], [7.658, 2.598, 3.644], [6.098, 8.631, 3.284], [6.677, 8.255, 6.338], [0.756, 8.048, 4.21], [2.907, 4.478, 5.768], [5.767, 10.67, 5.642], [0.381, 10.396, 6.45], [5.75, 6.387, 0.7]], "Y": [[1.894, 9.5, 2.991], [2.356, 6.577, 5.026], [0.045, 6.466, 7.493], [5.166, 4.658, 5.473], [9.835, 9.307, 1.328], [2.546, 3.585, 8.08], [9.497, 6.28, 10.712], [1.604, 6.744, 10.673], [0.819, 0.777, 10.384], [8.926, 4.064, 4.841], [7.957, 0.804, 10.256], [7.372, 6.722, 2.873], [9.88, 9.139, 4.999], [6.179, 10.013, 7.789], [4.735, 5.006, 10.035], [6.474, 2.722, 1.708], [2.278, 3.743, 1.431], [10.87, 6.381, 2.93], [9.862, 0.977, 7.024], [4.557, 1.736, 10.147]], "Zr": [[9.998, 3.525, 1.323], [3.536, 7.595, 7.924], [6.525, 7.887, 10.492], [3.996, 6.607, 2.207], [6.725, 3.167, 8.251], [3.16, 9.653, 0.166], [9.178, 8.972, 8.771], [10.188, 3.733, 8.612], [9.219, 1.032, 3.11], [2.307, 10.881, 6.424], [5.114, 8.7, 5.116], [3.754, 1.479, 3.368], [6.603, 1.423, 5.033], [6.037, 10.274, 1.949], [1.157, 3.416, 5.22], [7.592, 6.523, 7.042]]}}, "run_times": ["melt and quench on the learned potential PET-MAD-S 1.6 (with VASP's single points, to correct its pressure), 6 runs (98 to 103 atoms): 5,870 to 12,470 s each on 4 vCPUs (AMD EPYC).", "r²SCAN+rVV10 relaxation in VASP, 6 runs (98 to 103 atoms): 343 to 1,513 s each on 16 vCPUs (AMD EPYC, Intel Xeon).", "r²SCAN response to a field in VASP, 4 runs (98 to 103 atoms): 2,246 to 3,095 s each on 16 vCPUs (AMD EPYC).", "r²SCAN+rVV10 force constants in VASP, 4 runs (98 to 103 atoms): 531 to 846 s each on 16 vCPUs (AMD EPYC, Intel Xeon).", "r²SCAN+rVV10 elastic constants in VASP, 6 runs (98 to 103 atoms): 692 to 1,309 s each on 16 vCPUs (AMD EPYC, Intel Xeon).", "HSE06 levels in VASP, 4 runs (98 to 103 atoms): 241 to 478 s each on 16 vCPUs (AMD EPYC, Intel Xeon).", "r²SCAN optical spectrum in VASP, 4 runs (98 to 103 atoms): 760 to 1,082 s each on 16 vCPUs (AMD EPYC)."]}